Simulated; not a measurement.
{"material": "amorphous SiO₂/largely crystalline HfO₂ with an oxide layer of 75% Li and 25% Ga", "family": "dipole layers between amorphous silica and largely crystalline hafnia", "design": {"dopant": "Li", "codopant": "Ga", "share": 25}, "added_cations_1e14_per_cm2": {"Ga": 1.81, "Li": 5.44}, "method": "Learned potentials made this structure. NEP89 quenched the two films, and PET-MAD relaxed them, and then, with every mass set to 25 u, melted the middle of the stack at 5000 K, held it at 3200 K for 4.5 ps, cooled it to 1400 K in 9 ps and then to 100 K, and relaxed it. r²SCAN at 500 eV (PAW, Γ point, dipole correction) then relaxed it for up to 12 steps, towards 0.12 eV/Å. Atoms tagged 0 stayed where the potentials put them, and those tagged 2 moved as one body. The undoped stacks' and crystalline oxides' values were calculated beforehand in the DFT code, with the same PAW files. A threshold shift is the vacuum step of a blank, which is the same stack with a layer of HfO₂, less this stack's.", "check_against_measurements": "This method missed its check: for six elements, differences between mean shifts were 0.32 V off, where 0.25 was allowed and predicting no change gives 0.44. That supports a large change's direction, and not its size. The other quantities are unchecked. No measured shift was compared for Ga. No measured shift was compared for Li.", "limits": "There is no silicon channel, gate metal or fixed charge, and the layer was put at the interface by hand. The potentials have no explicit long-range electrostatics. PET-MAD's energies favour large dipoles more than r²SCAN's do, so it probably exaggerates differences between layers. The slab's free faces can set its gap. The melt's height is fixed by an assumed volume for each oxide, which the added thickness mostly repeats.", "note": "This is one small glass. Its step scatters from glass to glass by 0.6 to 1.2 V, depending on the layer, so only the mean of many is a prediction. A state's shares are as the DFT code divides it among the atoms, and another division would give other shares.", "zero_of_the_shifts": "The blank only adds HfO₂ to HfO₂, which should shift nothing, yet its vacuum step lies 0.26 ± 0.05 V from that of the stack with no layer, for an unknown cause. So the zero of these shifts is unsure by about that much, and those from the blank were mostly more negative than the measured ones.", "threshold_shift_of_all_cells_V": {"mean": -0.715, "standard_error": 0.075, "cells": 126, "mean_from_the_stack_with_no_layer": -0.449}, "r2SCAN": {"vacuum_step_hafnia_less_silica_eV": 0.024, "slab_gap_eV": 4.142, "highest_filled_state_shares": {"O": 0.95, "Si": 0.0, "Hf": 0.05, "Li": 0.0, "Ga": 0.0}, "lowest_empty_state_shares": {"O": 0.64, "Si": 0.29, "Hf": 0.03, "Li": 0.04, "Ga": 0.01}, "threshold_shift_V": -1.544, "largest_force_left_eV_per_angstrom": 0.09, "dopants": {"Ga": {"effective_coordination_number": 3.96, "oxygen_bond_angstrom": 1.835, "share_of_its_oxygens_on_Si": 0.38, "share_of_its_oxygens_on_Hf": 0.62}, "Li": {"effective_coordination_number": 3.11, "oxygen_bond_angstrom": 1.915, "share_of_its_oxygens_on_Si": 0.68, "share_of_its_oxygens_on_Hf": 0.47}}, "Si_O_Si_bridges": 44, "oxygens_on_one_Si": 10, "O_O_bonds": 0}, "structure_from_the_learned_potentials": {"cell_angstrom": [10.5, 10.5, 28.0], "elements": "O Si O Si O O O Si O O Si Si O O Si Si O Si O Si O O O O O O Si O O Si Si O Si O O O O O O O O O Si O Si Si Si Si O O O O O O O O Si Si O O O O Si Si O O Si O O O O Si O O Hf O Hf O O O O O O O Hf Hf O Hf O O O O O O O O O O O Hf O Hf O O O Hf Hf O Hf O Hf O O O O Hf O O O O O Hf Hf Hf O Hf O Hf O O O O O Hf Hf O Hf Hf Hf O Hf O Hf O Li O Li Ga O O Li O Li Li O Ga Li O", "tags": "10011010111001110001011000111001110010000001100101111000100010110011111012112111111111122212211122222221211122212221212122211111222121122221112211111111111111", "positions_angstrom": [[5.578, 1.063, 12.049], [8.084, 5.656, 6.741], [2.458, 1.23, 7.938], [9.247, 0.564, 12.076], [3.93, 5.57, 9.906], [4.621, 7.228, 5.646], [2.39, 3.244, 9.986], [8.967, 0.831, 7.326], [3.399, 7.667, 13.074], [5.572, 7.543, 10.151], [3.357, 4.33, 10.812], [7.81, 8.662, 6.943], [7.625, 8.585, 8.576], [8.402, 6.741, 10.887], [2.575, 8.326, 11.844], [6.224, 8.85, 9.549], [8.011, 5.58, 8.37], [2.859, 3.557, 5.908], [8.404, 7.239, 6.414], [8.923, 6.471, 12.506], [5.014, 1.647, 7.384], [8.364, 7.523, 13.594], [9.075, 1.983, 11.334], [6.356, 9.006, 6.311], [0.539, 3.223, 8.106], [4.599, 8.04, 8.11], [5.895, 2.514, 11.354], [9.174, 4.334, 10.383], [8.48, 4.99, 12.932], [5.016, 5.669, 6.06], [3.93, 6.607, 8.536], [6.949, 9.53, 10.871], [1.248, 7.379, 9.353], [2.612, 4.855, 12.109], [9.648, 1.973, 6.377], [4.716, 5.544, 7.638], [1.31, 0.75, 10.553], [10.43, 6.488, 9.094], [6.643, 5.344, 5.976], [5.637, 10.237, 8.9], [2.336, 6.854, 8.294], [2.965, 3.714, 7.52], [6.07, 1.26, 8.531], [7.076, 3.235, 12.151], [4.498, 8.563, 14.028], [10.417, 3.417, 6.587], [4.815, 8.59, 6.58], [2.191, 0.139, 11.835], [9.85, 0.458, 8.62], [9.643, 9.925, 10.933], [7.907, 0.118, 12.868], [10.402, 0.681, 13.174], [0.023, 6.623, 12.379], [3.967, 4.629, 5.313], [7.546, 1.38, 7.884], [0.984, 8.976, 9.185], [6.467, 10.217, 12.254], [3.644, 0.997, 6.795], [3.87, 9.921, 6.365], [9.304, 4.615, 6.356], [4.653, 3.553, 11.404], [1.226, 3.705, 5.605], [9.03, 5.73, 9.674], [8.83, 3.421, 12.371], [8.76, 9.914, 6.538], [3.258, 1.998, 5.549], [0.236, 10.279, 9.763], [5.737, 9.152, 13.195], [6.091, 2.263, 9.77], [8.784, 2.608, 13.922], [3.402, 9.651, 11.238], [2.073, 2.758, 8.472], [1.401, 9.3, 12.418], [3.201, 8.958, 20.865], [9.678, 1.145, 15.015], [0.71, 5.048, 17.583], [1.449, 7.844, 21.15], [8.996, 4.815, 15.868], [8.496, 7.736, 19.079], [2.839, 7.401, 16.764], [0.85, 10.408, 15.595], [8.569, 5.324, 18.516], [4.719, 2.504, 18.874], [3.559, 1.743, 16.552], [3.288, 1.07, 18.543], [0.341, 4.199, 15.882], [1.376, 7.733, 19.039], [10.2, 10.431, 22.253], [8.448, 4.029, 22.679], [4.947, 4.028, 22.687], [3.698, 9.765, 14.733], [8.451, 1.223, 22.628], [1.451, 9.283, 22.677], [10.17, 7.768, 16.708], [1.409, 5.436, 14.608], [9.707, 2.45, 16.725], [10.198, 8.959, 20.864], [8.448, 9.281, 22.679], [4.948, 6.471, 22.63], [3.2, 5.178, 22.255], [10.196, 1.181, 20.668], [3.201, 10.428, 22.256], [1.446, 6.473, 22.622], [8.434, 2.561, 18.982], [1.445, 1.224, 22.626], [6.86, 6.63, 18.478], [10.208, 6.558, 18.509], [9.79, 10.3, 18.043], [6.699, 10.429, 22.255], [3.202, 3.709, 20.864], [8.447, 2.593, 21.153], [8.575, 10.05, 15.475], [6.695, 3.71, 20.866], [3.201, 1.182, 20.673], [4.95, 9.28, 22.682], [10.127, 1.571, 18.594], [6.694, 6.432, 20.673], [5.056, 7.497, 18.99], [6.696, 8.96, 20.863], [1.508, 2.154, 18.955], [10.199, 6.431, 20.669], [8.448, 7.844, 21.153], [6.698, 5.178, 22.257], [3.285, 8.325, 18.436], [6.204, 4.776, 17.805], [8.509, 8.111, 15.513], [7.141, 7.478, 16.694], [3.224, 6.252, 15.295], [1.452, 4.031, 22.679], [3.2, 6.432, 20.672], [4.952, 1.222, 22.631], [6.608, 2.819, 16.149], [8.45, 6.47, 22.623], [2.51, 0.86, 15.05], [8.043, 3.794, 17.325], [10.2, 3.707, 20.864], [4.949, 7.842, 21.154], [1.451, 2.593, 21.152], [10.2, 5.179, 22.252], [4.892, 7.308, 14.934], [4.954, 3.359, 17.056], [4.511, 10.023, 18.649], [4.948, 2.592, 21.156], [6.698, 1.184, 20.671], [1.024, 2.289, 13.089], [3.842, 4.603, 16.022], [6.283, 10.332, 19.291], [0.976, 5.157, 12.779], [2.142, 9.971, 17.837], [0.065, 3.628, 12.387], [5.822, 5.883, 10.676], [2.035, 7.267, 10.773], [7.066, 3.154, 14.302], [8.515, 8.551, 10.437], [2.582, 1.21, 12.959], [0.541, 9.364, 17.137], [10.456, 3.052, 10.408], [1.121, 2.441, 14.985]]}, "structure_after_r2SCAN": {"cell_angstrom": [10.5, 10.5, 28.0], "elements": "O Si O Si O O O Si O O Si Si O O Si Si O Si O Si O O O O O O Si O O Si Si O Si O O O O O O O O O Si O Si Si Si Si O O O O O O O O Si Si O O O O Si Si O O Si O O O O Si O O Hf O Hf O O O O O O O Hf Hf O Hf O O O O O O O O O O O Hf O Hf O O O Hf Hf O Hf O Hf O O O O Hf O O O O O Hf Hf Hf O Hf O Hf O O O O O Hf Hf O Hf Hf Hf O Hf O Hf O Li O Li Ga O O Li O Li Li O Ga Li O", "tags": "10011010111001110001011000111001110010000001100101111000100010110011111012112111111111122212211122222221211122212221212122211111222121122221112211111111111111", "positions_angstrom": [[5.667, 1.141, 12.041], [8.084, 5.656, 6.741], [2.458, 1.23, 7.938], [9.286, 0.61, 12.041], [3.934, 5.579, 9.9], [4.621, 7.228, 5.646], [2.38, 3.274, 9.978], [8.967, 0.831, 7.326], [3.455, 7.69, 13.004], [5.573, 7.563, 10.159], [3.359, 4.35, 10.816], [7.81, 8.662, 6.943], [7.625, 8.585, 8.576], [8.393, 6.753, 10.877], [2.604, 8.363, 11.81], [6.237, 8.867, 9.565], [8.011, 5.58, 8.37], [2.859, 3.557, 5.908], [8.404, 7.239, 6.414], [8.932, 6.516, 12.495], [5.014, 1.647, 7.384], [8.359, 7.564, 13.57], [9.111, 1.998, 11.25], [6.356, 9.006, 6.311], [0.539, 3.223, 8.106], [4.599, 8.04, 8.11], [5.922, 2.58, 11.313], [9.198, 4.357, 10.389], [8.509, 5.028, 12.939], [5.016, 5.669, 6.06], [3.93, 6.607, 8.536], [6.962, 9.557, 10.878], [1.25, 7.383, 9.354], [2.618, 4.898, 12.102], [9.648, 1.973, 6.377], [4.716, 5.544, 7.638], [1.322, 0.77, 10.524], [10.43, 6.488, 9.094], [6.643, 5.344, 5.976], [5.637, 10.237, 8.9], [2.336, 6.854, 8.294], [2.965, 3.714, 7.52], [6.07, 1.26, 8.531], [7.144, 3.394, 11.899], [4.505, 8.59, 14.003], [10.417, 3.417, 6.587], [4.815, 8.59, 6.58], [2.197, 0.173, 11.821], [9.85, 0.458, 8.62], [9.67, 9.932, 10.932], [7.966, 0.139, 12.851], [10.442, 0.742, 13.132], [0.025, 6.665, 12.341], [3.967, 4.629, 5.313], [7.546, 1.38, 7.884], [0.984, 8.976, 9.185], [6.508, 10.274, 12.262], [3.644, 0.997, 6.795], [3.87, 9.921, 6.365], [9.304, 4.615, 6.356], [4.64, 3.566, 11.41], [1.226, 3.705, 5.605], [9.025, 5.748, 9.675], [8.846, 3.469, 12.239], [8.76, 9.914, 6.538], [3.258, 1.998, 5.549], [0.248, 10.287, 9.758], [5.746, 9.24, 13.21], [6.028, 2.293, 9.728], [8.771, 2.654, 13.799], [3.408, 9.694, 11.198], [2.073, 2.758, 8.472], [1.426, 9.322, 12.405], [3.205, 8.921, 20.815], [9.615, 1.192, 14.949], [0.668, 5.047, 17.533], [1.453, 7.807, 21.101], [8.928, 4.75, 15.81], [8.496, 7.727, 19.025], [2.886, 7.327, 16.739], [0.792, 10.441, 15.522], [8.572, 5.326, 18.481], [4.736, 2.485, 18.803], [3.578, 1.744, 16.487], [3.316, 1.063, 18.485], [0.314, 4.2, 15.845], [1.372, 7.74, 18.98], [10.203, 10.394, 22.204], [8.452, 3.991, 22.63], [4.951, 3.991, 22.637], [3.643, 9.752, 14.697], [8.455, 1.186, 22.579], [1.455, 9.245, 22.628], [10.16, 7.774, 16.628], [1.389, 5.458, 14.59], [9.711, 2.429, 16.688], [10.202, 8.921, 20.814], [8.452, 9.243, 22.63], [4.952, 6.434, 22.58], [3.204, 5.141, 22.206], [10.2, 1.144, 20.619], [3.205, 10.39, 22.206], [1.45, 6.435, 22.573], [8.45, 2.504, 18.956], [1.449, 1.187, 22.576], [6.849, 6.609, 18.439], [10.194, 6.58, 18.475], [9.844, 10.242, 18.027], [6.703, 10.392, 22.206], [3.205, 3.671, 20.815], [8.451, 2.556, 21.104], [8.531, 10.098, 15.453], [6.699, 3.672, 20.816], [3.205, 1.144, 20.624], [4.953, 9.242, 22.633], [10.149, 1.517, 18.549], [6.698, 6.395, 20.624], [5.059, 7.479, 18.939], [6.7, 8.923, 20.814], [1.519, 2.103, 18.895], [10.202, 6.394, 20.62], [8.452, 7.807, 21.104], [6.701, 5.14, 22.208], [3.296, 8.315, 18.398], [6.198, 4.755, 17.808], [8.487, 8.165, 15.497], [7.14, 7.476, 16.657], [3.252, 6.246, 15.224], [1.456, 3.993, 22.63], [3.204, 6.394, 20.622], [4.956, 1.185, 22.582], [6.67, 2.847, 16.13], [8.454, 6.432, 22.574], [2.484, 0.871, 15.026], [8.033, 3.75, 17.382], [10.204, 3.669, 20.814], [4.953, 7.804, 21.105], [1.454, 2.556, 21.102], [10.204, 5.141, 22.203], [4.921, 7.32, 14.877], [4.988, 3.341, 16.973], [4.518, 10.01, 18.636], [4.952, 2.554, 21.106], [6.701, 1.146, 20.622], [1.06, 2.354, 13.071], [3.919, 4.606, 15.9], [6.293, 10.29, 19.254], [0.977, 5.201, 12.766], [2.203, 9.952, 17.676], [0.091, 3.673, 12.324], [5.812, 5.919, 10.758], [2.049, 7.286, 10.763], [7.69, 4.037, 14.516], [8.526, 8.574, 10.471], [2.602, 1.246, 12.933], [0.571, 9.355, 17.043], [10.525, 3.092, 10.399], [1.12, 2.474, 14.953]]}, "run_times": ["melt and quench of 2 cells with the learned potential PET-MAD, 64 runs (158 atoms): 2,067 to 6,569 s each on 4 vCPUs (AMD EPYC, Intel Xeon).", "r²SCAN relaxation, 126 runs (158 atoms): 96 to 869 s each on 16 vCPUs (AMD EPYC, Intel Xeon).", "HSE06 single point, 4 runs (158 atoms): 362 to 880 s each on 16 vCPUs (AMD EPYC, Intel Xeon)."]}